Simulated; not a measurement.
{"formula": "Pb3MgBr8", "space_group": "R-3m", "property": "effective masses", "method": {"name": "r²SCAN+rVV10 without spin–orbit coupling or phonons, as the bare bands' conductivity masses, averaged over each edge's carriers at 300 K", "program": "The DFT code and BoltzTraP2 26.3.1", "known_error": "Without spin–orbit coupling, masses in compounds of Tl, Pb, Bi, Po or At can be far off, and in our tests on two lead chalcogenides were about four times the measured ones or more."}, "notes": ["A carrier's mass is the harmonic mean over directions.", "The distance to the next band is the least at one k-point, among the states within 0.1 eV of the edge.", "Spin–orbit coupling on its heavy atoms can change the masses markedly.", "Values are capped at 50 mₑ. A heavier mass is only rough, and the interpolation's noise can make it far too light.", "Coordinates of k are in the reciprocal axes of the conventional cell.", "The remaining notes are on the crystal's structure and ground state.", "Without spin–orbit coupling, the gap in r²SCAN+rVV10 of a halide of Tl or Pb is typically about 10% too narrow.", "With spin–orbit coupling a gap in r²SCAN+rVV10 is usually too narrow, so it needn't be nearer the real one than the gap without."], "caution": "Some of these results are doubtful; see the notes after them.", "values": {"electron_mass_mₑ": 0.59, "electron_masses_by_direction_mₑ": {"in the ab plane": 0.39, "along c": "over 50"}, "electron_density_of_states_mass_mₑ": 1.6, "effective_density_of_conduction_states_at_300_K_per_cm3": 5.3e+19, "conduction_bottom_at": "near k = (0, 0, 0.9)", "distance_to_the_next_conduction_band_eV": 0.29, "hole_mass_mₑ": 2.1, "hole_masses_by_direction_mₑ": {"in the ab plane": 2.1, "along c": 2.3}, "hole_density_of_states_mass_mₑ": 5.3, "effective_density_of_valence_states_at_300_K_per_cm3": 3.1e+20, "valence_top_at": "zone-boundary point k = (0, 0.5, 1)", "distance_to_the_next_valence_band_eV": 0.0}, "structure": {"cell": {"a": 8.564, "c": 18.965}, "sites": [["Pb", "9d", 0.5, 0, 0.5], ["Mg", "3b", 0, 0, 0.5], ["Br", "6c", 0, 0, 0.2567], ["Br", "18h", 0.1498, 0.8502, 0.5828]], "relaxed_in": "r²SCAN+rVV10", "starting_structure": "a calculated one from the Alexandria database"}, "ground_state": {"method": "r²SCAN+rVV10", "program": "dft", "energy_above_hull_meV_per_atom": 48, "magnetic_order": "none"}, "notes_on_the_results": {"notes": ["Electrons, whose edge lies at a point near k = (0, 0, 0.9): 0.39 mₑ in the ab plane and 93 along c, with a harmonic mean of 0.59. Their density-of-states mass, with all bands and valleys, is 1.65 mₑ. At the edge's own wavevector, the next band lies 0.86 eV higher. Among the states within 0.1 eV of the edge, that vertical distance falls to about 0.29 eV.", "HSE06 puts the conduction bottom at zone-boundary point k = (0, 0, 1.5), so the electrons' masses may differ from these."]}, "run_times": {"this_property": ["r²SCAN+rVV10 single point with band energies, 2 runs (12 atoms, 3×3×3 k-mesh): 5 s (bands at 1 k-point) and 9 s (bands at 19 k-points) on 4 vCPUs.", "r²SCAN+rVV10 single point with band energies, 5 runs (12 atoms, 3×3×3 k-mesh): from 11 s (bands at 137 k-points) to 20 s (bands at 320 k-points) on 16 vCPUs (AMD EPYC), summing to 74 s.", "BoltzTraP2, band interpolation and Boltzmann transport (12 atoms, 5 bands, 605 irreducible k-points): 11 s on 4 vCPUs (AMD EPYC).", "Together these used 21 vCPU-minutes."]}}